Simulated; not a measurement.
{"formula": "NiBe", "space_group": "Pm-3m", "property": "optical response and colour of a metal", "method": {"name": "r²SCAN", "program": "dft", "known_error": "In our tests on 21 metals, its reflectance near 633 nm missed the measured one by 4 percentage points in the median, but by 19 to 28 in copper, TiN and AuAl₂, and in an earlier test by 38 in VN."}, "notes": ["The spectrum is that of independent particles, without local fields or spin–orbit coupling. The free electrons' damping isn't calculated, but taken as 0.1 eV. The transitions between bands are smeared by 0.1 eV, and their lifetimes, which would smooth peaks and dips, are left out.", "A reflectance is a flat surface's at normal incidence, and the colour is that of its mirror reflection in daylight. They and ε are means over polarisations. The film is free-standing and has that mean ε, and the sunlight is AM1.5G. The sphere is far smaller than the wavelength, and a value for a range is a mean over photon energy.", "The lowest plasmon is taken as the first energy at which ε₁ rises through zero with an ε₂ under 2, or under 5 if that zero is sharp. The strongest peak of energy loss can lie far higher. Over 8 eV ε₁ often grazes zero, so the plasmon can be many eV wide, and another zero could have counted. Its energy hasn't been tested against measurement."], "structure": {"cell": {"a": 2.588}, "sites": [["Ni", "1a", 0, 0, 0], ["Be", "1b", 0.5, 0.5, 0.5]], "relaxed_in": "r²SCAN", "starting_structure": "a calculated one from the Materials Project"}, "values": {"unscreened_plasma_energy_of_free_electrons_eV": 6.52, "lowest_plasmon_eV": 17.83, "interband_onset_eV": null, "reflectance_percent": {"450 nm": 54, "550 nm": 58, "633 nm": 58, "650 nm": 58}, "permittivity_at_633_nm": {"ε1": -4.9, "ε2": 17}, "interband_ε2": {"0.5 eV": 34, "0.75 eV": 25, "1 eV": 20, "1.25 eV": 18, "1.5 eV": 17, "2 eV": 17, "3 eV": 9.9, "5 eV": 5.3}, "plasmonic_quality_−ε1/ε2_at_633_nm": 0.28, "colour_CIELAB": {"L*": 80, "a*": -1, "b*": 3, "C*": 3}, "sunlight_absorbed_by_an_opaque_piece_percent": 35, "daylight_through_a_10_nm_film_percent": 27, "absorption_of_a_small_sphere_in_water_um2_per_um3": {"400 to 700 nm": 20, "700 to 1350 nm": 6.0}, "mean_interband_ε2_from_800_to_2500_nm": 22}, "ground_state": {"method": "r²SCAN", "program": "dft", "energy_above_hull_meV_per_atom": 0, "magnetic_order": "none"}, "notes_on_the_results": {"notes": ["The DFT code found the electrons' ground state again for the spectrum, with its own PAW datasets, at the structure that an earlier build had relaxed. The spectrum's ε₁ includes, at each photon energy, the part from the empty bands above those that are summed, and from the atoms' cores where their datasets allow that.", "The mean ε₁ first rises through zero at 4.15 eV, but with an ε₂ of 4.1 that is too damped to count as a plasmon. With such a loss a zero counts only if its width is under a fifth of its energy, and this one's width is 1.45 eV. The lowest zero that is sharp, or has little loss, is the plasmon at 17.83 eV.", "Up to 8 eV, the mean ε₂ of the transitions between bands has local peaks of 34 at 0.5 eV and 19 at 5.3 eV. It is already over 1 at 0.3 eV, the lowest energy that is looked at, so no onset is given. A clear window, in which it stays under 1 just above the plasmon, is looked for only where the plasmon lies under 5 eV.", "Between 0.5 and 5 eV, a small sphere of it in water absorbs with its most prominent peak at 3.88 eV, where its cross-section for each volume is 72 μm² per μm³ and ε is −1.4 + 4.9i. The sphere's plasmon needs ε₁ near −3.5 and a small ε₂.", "ε₁ only grazes zero at the plasmon of 17.83 eV, so a small change in ε₁ would remove that crossing. At energies just above the plasmon it stays under 0.02, and it turns negative again at 18.26 eV. Its widest positive stretch after that is from 19.66 eV to 22.78 eV."]}, "run_times": {"this_property": ["r²SCAN single point with independent-particle optics (2 atoms, 3,456 k-points, 14 empty bands, k·p interpolation between the k-points): 11 s on 16 vCPUs (Intel Xeon)."]}}